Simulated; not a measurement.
{"formula": "Sr2MgBr6", "space_group": "P2_1/c", "property": "band gap", "method": {"name": "HSE06, without phonons or spin–orbit coupling, but for the values that name the coupling", "program": "dft"}, "notes": ["The change that spin–orbit coupling makes to the gap is from HSE06 made self-consistent with it."], "structure": {"cell": {"a": 6.84, "b": 7.854, "c": 11.88, "beta": 123.97}, "sites": [["Sr", "4e", 0.2866, 0.1089, 0.7469], ["Mg", "2a", 0, 0, 0], ["Br", "4e", 0.135, 0.0284, 0.2534], ["Br", "4e", 0.2185, 0.6949, 0.0562], ["Br", "4e", 0.3816, 0.1706, 0.0573]], "relaxed_in": "r²SCAN+rVV10", "starting_structure": "a calculated one from the Alexandria database"}, "values": {"band_gap_eV": 5.61, "gap_type": "direct", "valence_top_at": "Γ", "conduction_bottom_at": "Γ", "least_direct_gap_eV": 5.61, "band_gap_with_spin_orbit_eV": 5.46, "least_direct_gap_with_spin_orbit_eV": 5.46}, "ground_state": {"method": "r²SCAN+rVV10", "program": "dft", "energy_above_hull_meV_per_atom": 0, "band_gap_eV": 5.15, "magnetic_order": "none"}, "notes_on_the_results": {"on_the_method": {"known_error": "In our tests on ten ionic halides to which it gave 4 to 6 eV, HSE06 was 1.1 to 2.6 eV narrower than the measured band gap."}}, "run_times": {"this_property": ["HSE06 single point with band energies, 2 runs (18 atoms): 16 s (12 k-points, bands at 6 k-points) and 16 s (8 k-points, bands at 4 k-points) on 16 vCPUs (AMD EPYC).", "r²SCAN+SOC single point with band energies (18 atoms, 12 k-points, with a search for the band edges over many further k-points): 14 s on 16 vCPUs (AMD EPYC).", "HSE06+SOC single point (18 atoms, 8 k-points): 54 s on 16 vCPUs (AMD EPYC).", "r²SCAN single point (18 atoms, 24 k-points): 11 s on 4 vCPUs (AMD EPYC).", "r²SCAN single point (18 atoms, 72 k-points): 7 s on 16 vCPUs (AMD EPYC).", "r²SCAN single point with band energies (18 atoms, 24 k-points, bands at 69 k-points): 15 s on 16 vCPUs (AMD EPYC).", "r²SCAN single point with band energies (18 atoms, 24 k-points, bands at 5 k-points): 12 s on 4 vCPUs (AMD EPYC).", "Together these used 34 vCPU-minutes."]}}